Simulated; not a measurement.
{"formula": "Ca2CrAsO6", "space_group": "P2_1/m", "property": "electric field gradients and quadrupole couplings", "method": {"name": "r²SCAN+U (U = 1 eV on Cr)", "program": "dft", "known_error": "In our tests on 74 crystals, none a known magnet or with a U, 83 quadrupole couplings lay typically 10% from the measured ones, but small ones can be far off, and in four salts with nearly degenerate d orbitals Fe's Mössbauer splittings were mostly 1.6 to 3 times too large."}, "notes": ["The gradients are for atoms at rest. Vzz is the tensor's principal value of largest size. A coupling is the size of eQVzz/h, for the isotope's tabulated quadrupole moment Q (Stone, IAEA, INDC(NDS)-0833, 2021). A site's number counts its element's sites in the structure's order.", "The gradients are those of the magnetic state, whose order, uneven filling of the orbitals or slight distortion can give a site a gradient or an asymmetry that the structure's symmetry forbids. Where it makes a site's atoms differ, the largest is given. An NQR line leaves out the hyperfine field of that order, which would split it.", "The remaining notes are on the crystal's structure and ground state.", "In our tests on oxides, the gap in r²SCAN with a U missed measured ones by 0.5 eV on average, and was about as often too wide as too narrow.", "r²SCAN+U can choose the wrong magnetic order, or give one to a crystal that really has none."], "values": {"sites": {"Ca1": {"Vzz_1e21_V_per_m2": -2.44, "asymmetry": 0.49, "isotope": "43Ca", "quadrupole_coupling_size_MHz": 2.4, "highest_NQR_line_MHz": 0.502}, "Ca2": {"Vzz_1e21_V_per_m2": -2.23, "asymmetry": 0.78, "isotope": "43Ca", "quadrupole_coupling_size_MHz": 2.2, "highest_NQR_line_MHz": 0.441}, "Cr": {"Vzz_1e21_V_per_m2": -8.34, "asymmetry": 0.01, "isotope": "53Cr", "quadrupole_coupling_size_MHz": 30.2, "highest_NQR_line_MHz": 15.1}, "As": {"Vzz_1e21_V_per_m2": 12.4, "asymmetry": 0.03, "Vzz_axis": "towards a neighbouring O", "isotope": "75As", "quadrupole_coupling_size_MHz": 93.0, "highest_NQR_line_MHz": 46.5}, "O1": {"Vzz_1e21_V_per_m2": 14.4, "asymmetry": 0.12, "isotope": "17O", "quadrupole_coupling_size_MHz": 8.9, "highest_NQR_line_MHz": 2.66}, "O2": {"Vzz_1e21_V_per_m2": 5.72, "asymmetry": 0.01, "isotope": "17O", "quadrupole_coupling_size_MHz": 3.54, "highest_NQR_line_MHz": 1.06}, "O3": {"Vzz_1e21_V_per_m2": 12.8, "asymmetry": 0.05, "isotope": "17O", "quadrupole_coupling_size_MHz": 7.95, "highest_NQR_line_MHz": 2.38}, "O4": {"Vzz_1e21_V_per_m2": 12.8, "asymmetry": 0.06, "isotope": "17O", "quadrupole_coupling_size_MHz": 7.9, "highest_NQR_line_MHz": 2.37}}}, "structure": {"cell": {"a": 5.267, "b": 7.567, "c": 5.312, "beta": 90.02}, "sites": [["Ca", "2e", 0.0127, 0.25, 0.4541], ["Ca", "2e", 0.5003, 0.25, 0.9637], ["Cr", "2a", 0, 0, 0], ["As", "2d", 0.5, 0, 0.5], ["O", "2e", 0.5788, 0.25, 0.5156], ["O", "2e", 0.9373, 0.25, 0.0132], ["O", "4f", 0.2233, 0.0368, 0.6945], ["O", "4f", 0.3082, 0.0366, 0.2222]], "relaxed_in": "r²SCAN+U (U = 1 eV on Cr)", "starting_structure": "a guess, made by putting other elements into a known structure and scaling its cell"}, "ground_state": {"method": "r²SCAN+U", "program": "dft", "energy_above_hull_meV_per_atom": 108, "magnetic_order": "antiferromagnetic"}, "notes_on_the_results": {"notes": ["Among the atoms of As, Vzz lies along 2 different directions.", "By Löwdin's projections, As's p orbital along the axis of Vzz holds 0.66 electrons, and the two across it 0.67 each on average. These counts move charge from anions to cations, so they compare only between sites with like neighbours, and to about 0.03 electron. In our tests an imbalance of under 0.2 electron followed the gradient poorly."]}, "run_times": {"this_property": ["r²SCAN+U single point with electric field gradients (20 atoms, 200 k-points, spin-polarised): 45 s on 16 vCPUs (AMD EPYC).", "r²SCAN+U single point (20 atoms, 200 k-points, spin-polarised): 57 s on 16 vCPUs (AMD EPYC).", "Together these used 27 vCPU-minutes."]}}